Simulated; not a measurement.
{"formula": "CuCoCr4S8", "space_group": "F-43m", "property": "magnetic ground state among collinear orders", "method": {"name": "r²SCAN", "program": "dft", "known_error": "On metals of V to Ni other than oxides and halides in our tests, it told rightly whether a magnet has a net moment or is an antiferromagnet in 82 of 96, made strong magnets' net moments 14% too large on average, and gave moments to 13 of 22 that have no magnetic order. Its competing phases and elements may have used one too. Put on one zero, their energies agreed within 0.13 meV per atom in nine of ten, but about one magnetic run in fifty ended in another state."}, "notes": ["The moments are spins alone, and a site's is that within a sphere whose radius is about 0.4 of its atom's shortest bond.", "A label such as S1 counts that element's sites, in the structure's order.", "The polarisation is averaged over about 0.1 eV.", "Moments that are too large can reverse the polarisation's sign, as they do in iron.", "In our tests r²SCAN made most magnetic metals' net moments too large, a few by over half. A weak moment can be several times too large, and even a large one may not be real.", "Without a U, r²SCAN can turn an insulating sulfide or selenide with moments into a metal, as r²SCAN did GaV₄S₈ in our tests, though most such metals had no gap in HSE06 either."], "caution": "Some of these results are doubtful; see the notes after them.", "values": {"magnetic_order": "ferrimagnetic", "kind_of_order_is_decided_in_this_method": true, "net_moment_μB_per_formula_unit": 8.23, "magnetisation_T": 0.4, "site_moments_μB": {"Cu": -0.13, "Co": -2.27, "Cr": 2.68, "S1": -0.13, "S2": -0.11}, "spin_polarisation_at_fermi_level_percent": 76, "list_of_orders": [{"order": "the ground state's order (spins opposed in none of the Cr–Cr pairs at 3.45 Å, none at 3.55 Å and all of the Co–Cr pairs at 4.11 Å)", "energy_meV_per_magnetic_atom": -35}, {"order": "spins opposed in none of the Cr–Cr pairs at 3.45 Å, 2/3 at 3.55 Å and 2/3 of the Co–Cr pairs at 4.11 Å", "energy_meV_per_magnetic_atom": -3.7}, {"order": "parallel spins", "energy_meV_per_magnetic_atom": 0}]}, "structure": {"cell": {"a": 9.859}, "sites": [["Cu", "4a", 0, 0, 0], ["Co", "4c", 0.25, 0.25, 0.25], ["Cr", "16e", 0.6261, 0.6261, 0.6261], ["S", "16e", 0.3818, 0.3818, 0.3818], ["S", "16e", 0.8674, 0.8674, 0.8674]], "relaxed_in": "r²SCAN", "starting_structure": "a calculated one from the Materials Project"}, "ground_state": {"method": "r²SCAN", "program": "dft", "energy_above_hull_meV_per_atom": 5}, "notes_on_the_results": {"notes": ["By their coarse meshes of k-points, the list's energies can be several meV off.", "Spins are parallel out to 3.52 Å, and opposed in all of the Co–Cr pairs at 4.09 Å.", "This is the lowest state found from ten collinear starts. The list's distances and energies, per Co or Cr atom, are from rougher runs with fewer k-points, on the structure relaxed from parallel spins. With the two compared states relaxed and with the full k-points, this state lies 39 meV per Co or Cr atom below parallel spins. The list leaves out further states, from +3.7 up.", "The Co ions lie on a symmetry axis and, by a rough count from the net moment, may have their d level partly filled, and no run started from a Jahn–Teller distortion that alternates from ion to ion. So r²SCAN could have missed a gap that needs such a distortion, or an order of the orbitals or charges.", "The ground state's Fermi level lies about 0.2 eV below a gap of about 0.6 eV, with 1 hole between them for every 14 atoms. It isn't a half-metal: the majority spin has a gap of 0.71 eV, but the Fermi level lies 0.16 eV below it."]}}